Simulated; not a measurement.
{"step": "SiI2N(C(CH3)(NCH(CH3)2))(CH(CH3)2)* → SiIN(C(CH3)(NCH(CH3)2))(CH(CH3)2)* + I*", "face": "NiSi₂(111)", "about": "Part of a network of reactions for the thermal atomic layer deposition of NiSi2 on itself. The slab was cut from the crystal at rev-vdW-DF2's lattice (a = 5.437 Å), and is 10.9 Å thick, with its lowest 50% of atoms held and Si outermost. In rev-vdW-DF2 it had the lowest surface energy of 18 endings of 9 low-index faces that aren't polar, each in its smallest cell, at chemical potentials midway between those of the film's equilibria with its two neighbouring solids. In rev-vdW-DF2's tests of this slab with Cl, CO and an adatom, a finer k-mesh than the energies' moved an energy of adsorption by up to 0.02 eV (2.5%), a wider cell (where the site was the same) by 0.009 eV (1.1%), and more held layers by 0.01 eV (1.2%), where the percentages are of those energies' mean size.", "method": "Plane-wave PAW DFT in our DFT code. rev-vdW-DF2 made the structures and vibrations, from starts that learned potentials proposed, and r²SCAN+rVV10, optB88-vdW and RPBE are single points on those structures. optB88-vdW is close kin to rev-vdW-DF2, so their agreement shows little, and RPBE has no dispersion, so it binds large fragments too weakly. A star marks what is adsorbed. Each fragment is alone in its cell on a clean face, where a film that grows is crowded and rough. Energies are electronic, with no zero-point energy unless they say so. The slab is Ni48Si96, with its lowest 72 atoms held, in a cell of 1.54 nm² by 30 Å, with a dipole correction. Its k-mesh is 2×2 shifted for structures and 2×2 shifted for energies, which are extrapolated from a Gaussian smearing of 0.2 eV. Each energy had a search for lower electronic states. rev-vdW-DF2's also tested for a magnet, and the other methods have spin only where it found one. Wavenumbers are with the slab held still, so by the reduced mass the stretch of a bond to one of its atoms is too low, by up to about half where that atom is much the lighter. Reactants and products are each at their lowest found, and apart, from runs that aren't among those timed here. Atoms count as bonded within 1.22 times the sum of their covalent radii plus 0.1 Å, and hollows of different stacking aren't told apart.", "search": "The learned potential PET-MAD began 18 scans and 40 guesses with the bonds half made, and refined the lowest, which it also tried at 24 other places. Another learned potential climbed from 32 copies of the lowest tops. DFT tried 2 of the lowest paths, and a lower one may exist. Moves between sites and conformers are taken to be faster than the step. One calculator jumped between all these structures, which is the likely cause of any warning on its trajectory's energy.", "known_errors": ["Against 15 barriers of small molecules on Ru, Rh, Ir and NiAl, derived from measurements (three are those of functionals that match molecular beams, one of them RPBE), the mean absolute error was 0.41 eV (46% of the mean size) in rev-vdW-DF2, 0.50 (55%) in r²SCAN+rVV10, 0.35 (39%) in optB88-vdW and 0.16 (18%) in RPBE. On average rev-vdW-DF2 put the 7 from the gas 0.56 eV (77%) too low, the 5 splittings on the surface 0.29 eV (31%) too low and the 3 recombinations 0.28 eV (22%) too high. In rev-vdW-DF2, 29 differences between them of over 0.2 eV (0.87 on average) were 58% off, and 86% had the right sign. So rev-vdW-DF2 missed our pass mark (0.2 eV and 25%, with differences under 50% off and 85% right in sign). RPBE met it. Trends between faces are barely tested. No measured case had a halogen, a precursor or a large ligand, or was on Mo or a silicide.", "A random 162 steps were searched again on PET-MAD alone, about three times as hard and from another seed. In rev-vdW-DF2 its top was over 0.1 eV lower (about 14% of a typical barrier) in 24, and that much higher in 11. Only 10 of the lower ones were converged saddles that lead to the products, and those were at most 0.5 eV lower.", "As a test of the program alone, VASP made r²SCAN+rVV10 single points on the same structures for 1099 steps of smaller fragments without spin. Its barriers differed from our DFT code's by a mean 0.004 eV (0.6% of their mean size), and by at most 0.03."], "outcome": "The top is a saddle that was converged on DFT's forces, with a negative curvature along its mode. DFT relaxations from its two sides gave the structures before and after it. Those could stop at 0.05 eV/Å, so either may be a shelf and no true minimum.", "top_above_the_reactants_eV": {"r²SCAN+rVV10": 0.43, "optB88-vdW": 0.34, "RPBE": 0.46}, "reaction_energy_eV": {"rev-vdW-DF2": -0.6, "r²SCAN+rVV10": -0.65, "optB88-vdW": -0.53, "RPBE": -0.71, "range": "0.18 eV, 29% of their mean size (0.12 eV without RPBE)", "signs": "agree"}, "rates": {"about": "By transition-state theory, at kT/h over the highest in free energy of the top and the two sides, with no tunnelling, diffusion or count of equivalent paths. Where two fragments meet, a constant is per site, and is to be multiplied by both coverages. The adsorbate's atoms vibrate harmonically on a rigid slab, with imaginary modes and those under 50 cm⁻¹ raised to that, which understates the entropy of what is loosely bound.", "°C": [200, 300, 400], "forward": {"rev-vdW-DF2_zero_point_change_to_the_top_eV": -0.05, "rev-vdW-DF2_prefactor_over_the_top_at_300_°C_per_s": "2.1e+12", "log10_rate_constant_per_s": {"rev-vdW-DF2": [9.5, 10.1, 10.4], "r²SCAN+rVV10": [8.2, 9.0, 9.5], "optB88-vdW": [9.2, 9.8, 10.2], "RPBE": [7.9, 8.7, 9.3], "range": [1.6, 1.4, 1.1], "range_without_RPBE": [1.3, 1.1, 0.9]}}, "backward": {"rev-vdW-DF2_zero_point_change_to_the_top_eV": -0.07, "rev-vdW-DF2_prefactor_over_the_top_at_300_°C_per_s": "3.2e+12", "log10_rate_constant_per_s": {"rev-vdW-DF2": [3.5, 5.1, 6.2], "r²SCAN+rVV10": [1.6, 3.5, 4.9], "optB88-vdW": [3.9, 5.5, 6.6], "RPBE": [0.7, 2.8, 4.3], "range": [3.2, 2.7, 2.3], "range_without_RPBE": [2.3, 2.0, 1.7]}}}, "in_rev-vdW-DF2": {"apart": {"SiI2N(C(CH3)(NCH(CH3)2))(CH(CH3)2)*": "N to 1 Si; Si to 1 Si", "SiIN(C(CH3)(NCH(CH3)2))(CH(CH3)2)*": "N to 1 Si; Si to 1 Ni and 2 Si", "I*": "I to 1 Si"}, "along_the_path": {"before": {"eV_against_the_top_on_the_structures_mesh": -0.11, "parting_Si28–I29_Å": 2.53, "bonded": "N to 1 Si; Si to 1 Si"}, "top": {"eV_against_the_top_on_the_structures_mesh": 0.0, "parting_Si28–I29_Å": 2.88, "bonded": "N to 1 Si; Si to 1 Si; I to 1 Si"}, "after": {"eV_against_the_top_on_the_structures_mesh": -0.18, "parting_Si28–I29_Å": 3.73, "bonded": "N to 1 Si; Si to 1 Si; I to 1 Si"}}, "at_the_top": {"bonds_to_the_slab_Å": {"N6–Si(s)": [1.88], "Si28–Si(s)": [2.4], "I29–Si(s)": [2.81]}, "own_bonds_Å": {"C1–C5": 1.49, "C5–N6": 1.4, "N6–C7": 1.52, "C7–C9": 1.53, "C7–C13": 1.52, "C5–N17": 1.32, "N17–C18": 1.49, "C18–C20": 1.53, "C18–C24": 1.53, "N17–Si28": 1.9, "Si28–I29": 2.88, "Si28–I30": 2.56}, "bader_charge_e": -0.57, "bader_charges_e": {"C1": 0.01, "C5": 0.94, "N6": -1.33, "C7": 0.29, "C9": 0.02, "C13": 0.01, "N17": -1.37, "C18": 0.3, "C20": 0.03, "C24": 0.02, "Si28": 1.04, "I30": -0.44}, "work_function_eV": {"clean": 4.74, "with_it": 3.75}, "largest_move_of_a_slab_atom_Å": 0.21, "wavenumbers_cm-1": "46i 27 30 42 58 60 68 72 91 111 115 126 133 152 163 171 210 218 223 229 239 244 273 284 303 328 360 380 406 411 439 500 524 586 671 767 787 867 885 905 908 918 931 968 990 996 1083 1107 1114 1124 1140 1154 1220 1292 1311 1327 1333 1345 1348 1352 1369 1371 1395 1404 1410 1422 1424 1433 1440 1444 1451 1455 1502 2910 2932 2937 2938 2946 2948 2958 2961 3002 3005 3011 3014 3015 3022 3037 3042 3067", "structure_Å": "C1 0.00 0.00 2.86; H2 -0.16 0.66 3.73; H3 0.12 0.67 1.99; H4 0.93 -0.56 3.01; C5 -1.21 -0.85 2.66; N6 -2.32 -0.33 1.99; C7 -3.26 0.48 2.87; H8 -4.26 0.32 2.42; C9 -3.28 0.02 4.33; H10 -3.46 -1.05 4.45; H11 -4.11 0.55 4.84; H12 -2.35 0.29 4.85; C13 -2.95 1.98 2.82; H14 -3.00 2.36 1.79; H15 -3.70 2.53 3.41; H16 -1.95 2.21 3.21; N17 -1.36 -2.08 3.13; C18 -0.41 -2.78 4.04; H19 -1.01 -3.64 4.39; C20 -0.04 -1.98 5.28; H21 0.69 -1.18 5.08; H22 -0.93 -1.53 5.75; H23 0.41 -2.67 6.01; C24 0.78 -3.36 3.28; H25 1.46 -2.59 2.89; H26 0.45 -3.98 2.44; H27 1.36 -4.01 3.96; Si28 -2.80 -2.93 2.23; I29 -5.57 -2.30 2.73; I30 -2.95 -5.20 3.39; Si(s) -2.15 0.13 0.18; Si(s) -2.13 -3.54 0.01; Si(s) -5.46 -1.70 -0.01"}}, "notes": ["Whatever has over nine atoms other than H is in a wider cell than the rest. Each energy is taken against its own cell's clean slab."], "run_times": ["a search for a fragment's poses with the learned potential PET-MAD (174 atoms): 2,167 s on 16 vCPUs (AMD EPYC).", "a search for a step's saddles with the learned potential PET-MAD (174 atoms): 1,929 s on 16 vCPUs (Intel Xeon).", "rev-vdW-DF2 search for a saddle and its ends in our DFT code, with the learned potential PET-MAD choosing the steps, 2 runs (174 atoms): 1,352 to 2,252 s each on 16 vCPUs (AMD EPYC, Intel Xeon).", "rev-vdW-DF2 relaxation of a slab in our DFT code (144 atoms): 56 s on 16 vCPUs (AMD EPYC).", "rev-vdW-DF2 single point on a slab in our DFT code, with a search for lower electronic states, 3 runs (144 to 174 atoms): 43 to 908 s each on 16 vCPUs (AMD EPYC).", "r²SCAN+rVV10 single point on a slab in our DFT code, with a search for lower electronic states, 2 runs (144 to 174 atoms): 229 to 847 s each on 16 vCPUs (AMD EPYC, Intel Xeon).", "optB88-vdW single point on a slab in our DFT code, with a search for lower electronic states, 2 runs (144 to 174 atoms): 49 to 58 s each on 16 vCPUs (AMD EPYC).", "RPBE single point on a slab in our DFT code, with a search for lower electronic states, 2 runs (144 to 174 atoms): 35 to 148 s each on 16 vCPUs (AMD EPYC, Intel Xeon).", "searches for saddles and their ends with a learned potential, and not DFT (174 atoms): 30 s on one shared H100.", "rev-vdW-DF2 force constants of an adsorbate by finite differences in our DFT code, 5 runs (174 atoms): 1,062 to 2,291 s each on 16 vCPUs (AMD EPYC, Intel Xeon)."]}